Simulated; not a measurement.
{"formula": "Y5Te5Se2", "space_group": "C2/m", "property": "plasma frequency and Fermi velocity", "method": {"name": "r²SCAN+rVV10", "program": "The DFT code and BoltzTraP2 26.3.1", "known_error": "In our tests on 28 metals, its plasma frequencies missed the measured ones by 13% in the median and were mostly too high, most of all in the magnets Fe and FeSn, at 1.7 and 2.6 times the measured."}, "notes": ["BoltzTraP2 interpolated the bands from 482 irreducible k-points. The sums over the Fermi surface are at 300 K, without spin–orbit coupling. The plasma frequency is Drude's, unscreened. All electrons are taken to have one mean free path λ, which isn't calculated. Correlations that make electrons heavier are left out."], "values": {"plasma_frequency_eV": 1.87, "rms_fermi_velocity_1e5_m_per_s": 5.08, "resistivity_times_mean_free_path_1e-16_ohm_m2": 74.6, "lowest_plasma_frequency_eV": 0.96, "highest_plasma_frequency_eV": 2.72, "resistivity_times_mean_free_path_along_best_axis_1e-16_ohm_m2": 36.1, "resistivity_times_mean_free_path_along_worst_axis_1e-16_ohm_m2": 252}, "structure": {"cell": {"a": 14.055, "b": 4.185, "c": 12.671, "beta": 105.61}, "sites": [["Y", "2a", 0, 0, 0], ["Y", "4i", 0.109, 0, 0.4093], ["Y", "4i", 0.3154, 0, 0.1938], ["Te", "2d", 0, 0.5, 0.5], ["Te", "4i", 0.2525, 0, 0.6468], ["Te", "4i", 0.3369, 0, 0.9476], ["Se", "4i", 0.0383, 0, 0.7904]], "relaxed_in": "r²SCAN+rVV10", "starting_structure": "a calculated one from the Alexandria database"}, "ground_state": {"method": "r²SCAN+rVV10", "program": "dft", "energy_above_hull_meV_per_atom": 33, "magnetic_order": "none"}, "notes_on_the_results": {"notes": ["The plasma frequency is 2.72 eV along b, 1.47 at 12° from a and 0.96 at 12° from the normal to the ab plane, with a root mean square of 1.87. On their own k-mesh, these sums have 0.15 states per eV and atom at the Fermi level.", "The resistivity times λ is 36.1 × 10⁻¹⁶ Ω m² along b, 117 at 9° from a and 252 at 9° from the normal to the ab plane, with a harmonic mean of 74.6."]}, "run_times": {"this_property": ["r²SCAN+rVV10 single point with band energies, 5 runs (12 atoms, 120 k-points): from 12 s (bands at 64 k-points) to 39 s (bands at 320 k-points) on 16 vCPUs, summing to 2.3 min.", "BoltzTraP2, band interpolation and Boltzmann transport, 3 runs (12 atoms, 3 bands): from 2 s (64 irreducible k-points) to 4 s (482 irreducible k-points) on 4 vCPUs (Intel Xeon), summing to 9 s.", "Together these used 37 vCPU-minutes."]}}